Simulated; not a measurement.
{"formula": "BaTiO3", "space_group": "P4mm", "property": "point defect", "of": {"defect": "Co on Ba's site"}, "method": {"name": "HSE06 supercell at one k-point, with the atoms relaxed from where r²SCAN left them after a search in PBEsol, and corrected for its size", "program": "VASP 6.6.1, with our DFT code for the band gap and the permittivities, and pydefect 0.10.1 for the correction", "known_error": "Twelve levels of V to Ni in five semiconductors, none an oxide or halide, lay 0.2 eV too near the valence band on average and up to 0.75; those tests had no relaxation in the hybrid. This method failed a later check on 3d metals on a host atom's site, though it would have passed without the cases in Ge. It missed 10 of 29 measured levels, and we allowed at most a fifth. With each missed one put at a band edge, it was off by 22% of the gap on average, and a guess of mid-gap by 22%. That leaves out 16 more, which it hadn't settled or hadn't been run for. Of the 14 in hosts other than Ge it missed 1, and was off by 9%, against that guess's 22%."}, "notes": ["Charges from +3 to −1 were calculated, in a supercell of 60 atoms whose images lie 9.8 Å apart. There, at one mean-value k-point, away from Γ, VASP relaxed 39 defect structures with PBEsol, and then, with r²SCAN, the best at each charge that the defect held. A relaxation stops, often at its first step in the second functional, once it is predicted to gain under 4 meV more in the first or 8 meV in the second, and that gain is counted. One that runs out of steps may have up to 50 meV left. The size correction (after Kumagai and Oba) uses a static permittivity taken as 21 to over 200 by axis. In our DFT code's perturbation theory with r²SCAN a polar vibration is imaginary, at 129i cm⁻¹, so the crystal has no static permittivity of its own, and that vibration is taken as real and very soft.", "Only the nearest neighbours are listed, so longer bonds may be left out.", "The remaining notes are on the crystal's structure and ground state.", "The gap in r²SCAN is typically 20 to 30% too narrow, by our tests."], "caution": "Some of these results are doubtful; see the notes after them.", "values": {"host_band_gap_eV": 3.35, "stable_charges": [3, 1, 0], "further_charges_may_be_stable": true, "transition_levels": [{"charges": "+3/+1", "above_valence_band_eV": 0.1, "below_conduction_band_eV": 3.25}, {"charges": "+1/0", "above_valence_band_eV": 1.48, "below_conduction_band_eV": 1.87}], "capture_of_a_carrier": {"charge_before": 1, "captures": "electron", "zero_phonon_line_eV": 1.87, "relaxation_energy_eV": 1.72, "mean_phonon_energy_meV": 71, "huang_rhys_factor": 24.2, "classical_barrier_to_nonradiative_capture_eV": 0.0, "emission_peak_if_radiative_eV": null, "emission_width_at_300_K_eV": null}}, "structure": {"cell": {"a": 3.972, "c": 4.113}, "sites": [["Ba", "1a", 0, 0, 0], ["Ti", "1b", 0.5, 0.5, 0.4819], ["O", "1b", 0.5, 0.5, 0.0391], ["O", "2c", 0.5, 0, 0.5222]], "relaxed_in": "r²SCAN", "starting_structure": "a measured one from the Crystallography Open Database"}, "ground_state": {"method": "r²SCAN", "program": "our DFT code", "energy_above_hull_meV_per_atom": 0, "magnetic_order": "none"}, "notes_on_the_results": {"notes": ["By its imaginary polar vibration the perfect crystal would distort at 0 K, and these numbers are for the undistorted form.", "VASP then relaxed the perfect cell and six of the defect's structures in HSE06, on the same lattice. The perfect cell's atoms moved by up to 0.02 Å, which gained 0.09 eV, and the defect's structures were given the same moves beforehand. The valence-band top is the perfect cell's highest level, moved by r²SCAN's step from its k-point to the true top. The gap of 3.35 eV is HSE06's by our DFT code on r²SCAN's structure, plus the 0.04 eV by which relaxing widened it at the cell's k-point.", "With r²SCAN, VASP also ran the states that are stable or nearly so in a larger supercell, of 130 atoms whose images lie 12.6 Å apart, but not every run there finished and came to rest. So they all keep the first cell's energies.", "As the Fermi level rises through the gap, the defect's charge goes from +3 to +1, then 0. (+3/+1) lies 0.10 eV above the valence-band top and 3.25 eV below the conduction-band bottom. It takes more than one electron at once, but there the charge +2 lies 0.09 eV higher, so near that a negative U isn't shown. (+1/0) lies 1.48 eV above the valence-band top and 1.87 eV below the conduction-band bottom. No negative state was found to be stable in the gap.", "Counting from the valence-band top, the study from r²SCAN's energies, in HSE06's gap of 3.31 eV on r²SCAN's structure, has (+2/+1) at 0.53 eV; (+1/0) at 1.88 eV.", "At a charge of +1, with two unpaired electrons and 94% of the atoms' spin on one Co, it has 4 O at 1.84 Å, where Ba had 12 O at 2.78 to 2.94 Å (of which 8 O are now 3.26 to 4.11 Å away), and lies 1.4 Å off the site. At a charge of 0, with three unpaired electrons and 91% of the atoms' spin on one Co, it has 4 O at 2.04 Å, where Ba had 12 O at 2.78 to 2.94 Å (of which 8 O are now 3.10 to 3.89 Å away), and lies 1.1 Å off the site. At a charge of +3, with two unpaired electrons and 61% of the atoms' spin on one Co, it has 4 O at 1.78 Å, where Ba had 12 O at 2.78 to 2.94 Å (of which 8 O are now 3.21 to 4.14 Å away), and lies 1.4 Å off the site.", "The defect's own relaxation in HSE06 gained 0.34 eV at +3, 0.04 eV at +2, 0.02 eV at +1, 0.02 eV at 0 and 0.05 eV at −1.", "At a charge of +1 the defect can capture an electron from the conduction-band bottom, which frees 1.87 eV. The atoms then move, by 2.9 amu^½ Å in mass-weighted distance, and give 1.72 eV to phonons, so the emission peaks at 0.15 eV. Of that relaxation, 0.39 eV is the correction for the cell's size, mostly for the ions' polarisation beyond it. The motion and its forces are only those within the cell. By the forces that set off that motion, the phonons' mean energy is 71 meV, and so the Huang–Rhys factor is 24. That makes the band 0.83 eV wide at half its height in the cold, and 0.88 eV at 300 K. The two states' parabolas cross 0.00 eV up, which is the classical barrier to capture without light. Any error in HSE06's gap passes into these energies. Stiff modes rule the phonons' mean energy, so the Huang–Rhys factor is a lower bound. This isn't the light of a transition within Co's own d or f shells, which wasn't calculated. By these energies so much of what the capture frees goes to phonons that it would hardly give light, so its peak and width are only for information. In our one test, HSE06 put the emission of C in GaN 0.6 eV too low.", "Where Co has a partly filled d or f shell, its levels are less sure, since its starting structures and spins come from semilocal functionals, and a hybrid too can misplace such a shell. That near the valence-band top, and at so high a charge, (+3/+1) may not lie in the gap at all, given the error of the correction for the cell's size.", "In the study in r²SCAN, the last hole at a charge of +3 is bound hardly more deeply, if at all, than one that traps itself in the perfect crystal, which gains perhaps 0.20 eV with its self-interaction avoided. So it may belong or pass to the host, and that charge may not be stable. In such a compound of Ti, HSE06's gap may be too wide as well as too narrow, and the levels' depths err with it.", "Another form of this crystal is 2 meV per atom lower, so this one may be unstable to a distortion that this supercell can't hold.", "The functionals r²SCAN, HSE06 and DD-RSH-CAM agree that this defect can turn positive (a donor level), but not on its charges: in r²SCAN it is stable at a charge of +2, +1 and 0; in HSE06 and DD-RSH-CAM at +3, +1 and 0. A level counts here however deep it is, and needn't dope the crystal. Further charges may be stable in each. Of the levels that can be compared, (+1/0) differs most: r²SCAN, HSE06 and DD-RSH-CAM put it 57%, 44% and 27% of the way up their gaps, and differ by 30% of the gap. These results aren't independent: each hybrid starts from r²SCAN's structures and spins and tries no other charge, and r²SCAN takes HSE06's band edges.", "Across a series of dopants on Ba's site in this crystal, r²SCAN, HSE06 and DD-RSH-CAM mostly agree on the trend of the levels that all three give as values. Among 9 dopants, 15 pairs of those levels have the same charges and lie at least 5% of the gap apart in some functional, and all three put 12 of these pairs in the same order. That leaves out any level that one of them doesn't settle, on which they may agree less. On whether a dopant can turn positive, negative, both or neither anywhere in the gap, they agree for 7 of the 7 whose stable charges all three give."]}, "run_times": {"this_property": ["Our DFT code, r²SCAN single point (5 atoms, 128 k-points): 5 s on 4 vCPUs (AMD EPYC).", "Our DFT code, HSE06 single point (5 atoms, 128 k-points): 11 s on 16 vCPUs (AMD EPYC).", "Our DFT code, r²SCAN single point with band energies (5 atoms, 250 k-points, bands at 4 k-points): 5 s on 4 vCPUs (AMD EPYC).", "Our DFT code, r²SCAN DFPT Γ-point phonons, permittivity and Born charges with their ground state (5 atoms, 250 k-points, further k-points of its own for the field's response): 31 s on 4 vCPUs (Intel Xeon).", "pydefect, finite-size charge corrections, 47 runs: 2 to 6 s each on 4 vCPUs (AMD EPYC), summing to 2.3 min.", "Its runs, timed or not, include those on the perfect crystal, and the semilocal search for the defect's structures."]}}